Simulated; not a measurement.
{"formula": "CsTi5Se8", "space_group": "C2/m", "property": "a calculation that gave no result", "of": {"calculation": "small strains"}, "method": {"name": "small strains, for the crystal as relaxed in r²SCAN", "program": "The DFT code for the ground state"}, "notes": ["The remaining notes are on the crystal's structure and ground state.", "Without a U, r²SCAN can turn an insulating sulfide or selenide with moments into a metal, as r²SCAN did GaV₄S₈ in our tests, though most such metals had no gap in HSE06 either.", "r²SCAN can give a metal moments that are too large, or that the real one lacks, and can choose the wrong order."], "caution": "The crystal's structure or ground state is in some doubt; see the notes after the results.", "structure": {"cell": {"a": 19.173, "b": 3.677, "c": 9.28, "beta": 104.27}, "sites": [["Cs", "2a", 0, 0, 0], ["Ti", "2d", 0, 0.5, 0.5], ["Ti", "4i", 0.1563, 0, 0.4971], ["Ti", "4i", 0.2086, 0, 0.8503], ["Se", "4i", 0.0736, 0, 0.6692], ["Se", "4i", 0.2592, 0, 0.3379], ["Se", "4i", 0.336, 0, 0.0045], ["Se", "4i", 0.4104, 0, 0.6707]], "relaxed_in": "r²SCAN", "starting_structure": "a calculated one from the Materials Project"}, "ground_state": {"method": "r²SCAN", "program": "dft", "energy_above_hull_meV_per_atom": 0, "magnetic_order": "antiferromagnetic", "kind_of_order_is_decided_in_this_method": false}, "notes_on_the_results": {"notes": ["A strained cell's calculation didn't finish.", "The remaining notes are on the crystal's structure and ground state.", "The magnetic order is undecided, since the lowest states are too close to rank with confidence."]}, "run_times": {"this_calculation": ["r²SCAN relaxation in a fixed cell for the elastic constants, out of memory (28 atoms, 12×12×12 k-mesh, spin-polarised): 74 s on 16 vCPUs (Intel Xeon)."]}}